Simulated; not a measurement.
{"formula": "LaV3O9", "space_group": "P2_1/m", "property": "core-level shift in X-ray photoemission", "of": {"line": "La 3d", "reference": "fcc lanthanum, in space group 225"}, "method": {"name": "r²SCAN without spin–orbit coupling, with a core electron taken out of one atom in a supercell of 78 atoms, and the valence electrons relaxed (ΔSCF). Our own script subtracts the reference crystal's result", "program": "VASP 6.6.1, with our DFT code and pydefect 0.10.1 for a charged supercell's images", "known_error": "We have set no line of La against a measurement, and it may miss by more than other elements' did. In our tests on 16 lines of oxides with a gap, 11 shifts were 0.4 to 1.5 eV above the measured ones, by 1.1 on average, and the others, which were Ti's and those of the narrow-gap Bi₂O₂Se, were up to 0.8 below them."}, "notes": ["The hole leaves the supercell charged. The screening part includes a correction of +0.46 eV for its periodic images, with the electrons' permittivity of 4.0 to 4.6 that our DFT code gives in r²SCAN.", "Counted from the valence band's top, as the known error's measurements of such crystals are too, a shift tells as much of that top as of the atom's charge. Counted from the Fermi level, as most spectra are, the line would lie higher by up to that top's real distance from the conduction band. The top is r²SCAN's, whose error differs between kinds of state, so a small shift between two crystals with unlike tops may be the functional's.", "A real line of La is often split, since a hole can change the filling of the f shell or couple to it, and this gives only one energy for it. The shell needn't screen the hole here as it does in the reference, which can itself shift the line by 1 eV or more. In our tests, a second code's shift was 0.7 eV lower than VASP's for La in LaN, and 1.2 for Ce in CeO₂.", "A positive shift is a higher binding energy than the reference's. The initial-state part is from the level's depth in the ground state, and the screening part is positive where the hole is screened less well than in the reference. Satellites, vibrations and surfaces are left out.", "The level's depth is from the crystal's own cell, and the screening part from two runs of the supercell with the same settings, with the hole and without. There the hole's atom is a species of its own, and the others may have softer PAW files.", "The reference was calculated at its structure as relaxed in r²SCAN.", "The remaining notes are on the crystal's structure and ground state.", "In our tests on thirteen oxides of pentavalent V, the gap in r²SCAN was from 13% narrower than the measured one to 30% wider, and more often wider."], "caution": "Some of these results are doubtful; see the notes after them.", "structure": {"cell": {"a": 4.974, "b": 9.489, "c": 7.44, "beta": 100.25}, "sites": [["La", "2e", 0.0784, 0.25, 0.0009], ["V", "2e", 0.7358, 0.25, 0.3487], ["V", "4f", 0.4441, 0.5725, 0.3011], ["O", "2e", 0.0654, 0.25, 0.3532], ["O", "2e", 0.6141, 0.25, 0.125], ["O", "2e", 0.7165, 0.25, 0.723], ["O", "4f", 0.2227, 0.0089, 0.1442], ["O", "4f", 0.2817, 0.1096, 0.7815], ["O", "4f", 0.3883, 0.5926, 0.5598]], "relaxed_in": "r²SCAN", "starting_structure": "a calculated one from the Materials Project"}, "values": {"binding_energy_shift_eV": 1.15, "initial_state_part_eV": -2.87, "screening_part_eV": 4.02, "counted_from": "the valence band's top", "reference_counted_from": "the Fermi level"}, "ground_state": {"method": "r²SCAN", "program": "our DFT code", "energy_above_hull_meV_per_atom": 14, "magnetic_order": "none"}, "notes_on_the_results": {"notes": ["Only the shift is given, since we have no measured line of the reference to set a scale.", "In r²SCAN, whose gaps are usually too narrow, the hole pulls an empty level down to the valence band, and 0.1 electrons fall into it. That makes the energy less sure than usual. If a real hole does so too, its line has satellites, and this is the energy of its best screened part."]}, "run_times": {"this_property": ["Our DFT code, r²SCAN DFPT permittivity and Born charges with their ground state (26 atoms, 63 k-points, 63-point k-mesh for the density and further k-points of its own for the field's response): 25 s on 16 vCPUs (AMD EPYC).", "pydefect, image-charge correction: 1 s on 4 vCPUs (AMD EPYC).", "Its runs, timed or not, include those on its reference."]}}